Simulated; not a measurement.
{"formula": "PrP", "space_group": "Fm-3m", "property": "relaxed structure and formation energy", "method": {"name": "r²SCAN+rVV10", "program": "our DFT code", "known_error": "On compounds with a large volume per atom in our tests, it missed measured formation enthalpies by 0.06 eV per atom and volumes by 1.7% on average. Its competing phases and elements may have used any of our builds. Put on one zero, their energies agreed within 0.13 meV per atom in nine of ten, but about one magnetic run in fifty ended in another state."}, "notes": ["A learned potential took the relaxation's first steps, and DFT finished it. No distortion of lower symmetry was looked for, except any that an order of spins or orbitals brings, so the crystal may be unstable against one.", "The hull is built from a list of measured and predicted phases of these elements, in the same method. Most of those were relaxed by a learned potential and then loosely by DFT, which in a few left the potential's cell as it was.", "The states at the Fermi level are averaged over about 0.1 eV.", "The formation energy is relative to double hcp Pr and black P (measured enthalpies usually start from red P or else from white P, which lies higher).", "Our list of phases has no other structure of this formula, so none was compared.", "Pr is calculated as trivalent, with its 4f electrons held in the core, so their moment and levels are left out. Its PAW file is pslibrary's, regenerated with an added f projector that was set by agreement with VASP.", "Holding 4f in the core leaves false steps in formation energy from one lanthanide to the next. The energy above the hull mostly cancels these steps. A frozen 4f shell overstates the lanthanides' contraction."], "structure": {"cell": {"a": 5.943}, "sites": [["Pr", "4a", 0, 0, 0], ["P", "4b", 0.5, 0.5, 0.5]], "relaxed_in": "r²SCAN+rVV10", "before_relaxation": {"source": "a measured one from the Crystallography Open Database", "space_group": "Fm-3m", "cell": {"a": 5.88}, "sites": [["Pr", "4a", 0, 0, 0], ["P", "4b", 0.5, 0.5, 0.5]]}}, "values": {"formation_energy_eV_per_atom": -1.769, "energy_above_hull_meV_per_atom": 0, "band_gap_eV": 0.0, "states_at_fermi_level_per_eV_per_atom": 0.08, "unenhanced_sommerfeld_coefficient_mJ_per_K2_per_mol_of_atoms": 0.2, "density_g_per_cm3": 5.44, "volume_Å3_per_atom": 26.24, "magnetic_order_without_4f_moments": "none", "dimensions_of_bonding": 3, "is_polar": false, "nearest_neighbours_Å": {"Pr–P": 2.97}, "neighbours": {"Pr": "6 P at 2.97 Å [PrP₆ octahedron]", "P": "6 Pr at 2.97 Å"}, "lowest_mixture_of_other_formulas": [{"formula": "Pr6P5", "space_group": "C2/m", "share_of_atoms": 0.786, "formation_energy_eV_per_atom": -1.616, "structure_is_from": "Alexandria"}, {"formula": "PrP2", "space_group": "P2_1/c", "share_of_atoms": 0.214, "formation_energy_eV_per_atom": -1.213, "structure_is_from": "the Materials Project"}], "energy_above_that_mixture_meV_per_atom": -239}, "measured": ["Measured at an unlisted temperature: a = 5.880 Å (Hayakawa et al., Journal of the Less-Common Metals 41, 197, 1975; COD 1538136). The relaxed volume is 3.2% larger.", "Measurements find no magnetic order, down to 4 K, by magnetic susceptibility (Tsuchida and Wallace, The Journal of Chemical Physics, 1965). The calculation holds the 4f electrons of Pr in the core, and so leaves out their moments.", "The measured bulk modulus is 74 GPa (quoted by Vaitheeswaran et al., Journal of Physics: Condensed Matter, 2004).", "Measured: density 5.72 g/cm³.", "Measured: volume 25.15 Å³/atom (diffraction).", "Measured: volume 25.41 Å³/atom (diffraction)."], "notes_on_the_results": {"notes": ["Through its 6 P, Pr shares edges with 12 Pr, and corners with 6 Pr (Pr–P–Pr 180°).", "The relaxed crystal is itself among the listed phases, one from the Materials Project, and the Materials Project or the COD lists a sample in its space group.", "No lower state came from starting with parallel spins.", "It has no gap, as the valence and conduction bands overlap, by at least 0.60 eV."]}, "run_times": {"relaxation_and_ground_state": ["Our DFT code, r²SCAN+rVV10 single point, 4 runs (2 atoms): from 5 s (6×6×6 k-mesh, spin-polarised) to 6 s (1,024 k-points, spin-polarised, light settings) on 4 vCPUs (AMD EPYC), summing to 21 s.", "Our DFT code, r²SCAN+rVV10 relaxation, 2 runs (2 atoms): 7 s (16×16×16 k-mesh, 3 steps) and 8 s (12×12×12 k-mesh, 4 steps) on 4 vCPUs.", "Our DFT code, r²SCAN+rVV10 single point with band energies, 3 runs (2 atoms, 1,024 k-points): from 5 s (bands at 145 k-points) to 6 s (bands at 413 k-points) on 4 vCPUs, summing to 16 s.", "Together these used 3.5 vCPU-minutes."]}}